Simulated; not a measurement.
{"formula": "H", "space_group": "P6_3/mmc", "property": "relaxed structure and formation energy", "method": {"name": "r²SCAN+rVV10", "program": "dft", "known_error": "On crystals of molecules or chains in our tests, it missed measured formation enthalpies by 0.07 eV per atom and volumes by 3% on average. Its competing phases and elements may have used any of our builds. Put on one zero, their energies agreed within 0.13 meV per atom in nine of ten, but about one magnetic run in fifty ended in another state."}, "notes": ["A learned potential took the relaxation's first steps, and DFT finished it. No distortion of lower symmetry was looked for, except any that an order of spins or orbitals brings, so the crystal may be unstable against one.", "The hull is built from a list of measured and predicted phases of these elements, in the same method. Most of those were relaxed by a learned potential and then loosely by DFT, which in a few left the potential's cell as it was.", "In a crystal of molecules, the gap in r²SCAN+rVV10 was typically 35 to 45% narrower than by G₀W₀ in our tests."], "values": {"formation_energy_eV_per_atom": 0.0, "energy_above_hull_meV_per_atom": 0, "cohesive_energy_eV_per_atom": 2.34, "band_gap_eV": 9.28, "gap_is_direct": false, "least_direct_gap_eV": 9.42, "density_g_per_cm3": 0.13, "volume_Å3_per_atom": 13.17, "magnetic_order": "none", "dimensions_of_bonding": 0, "is_polar": false, "nearest_neighbours_Å": {"H–H": 0.74}, "neighbours": {"H": "1 H at 0.74 Å"}}, "measured": ["Measured on H2 (solid, P63/mmc): band gap 15.0 eV (solid molecular hydrogen).", "Measured on H2 (solid, P63/mmc): cohesive energy 2.25 eV per atom (heat of atomization at melting point).", "Measured on H2 (solid, P63/mmc): density 89 kg/m³ (solid just below freezing point).", "Measured on H2 (solid, P63/mmc): density 89 kg/m³, or 0.089 g/cm³ (solid just below freezing point).", "Measured on H2 (solid, P63/mmc): density 0.08671 g/cm³.", "Measured on H2 (solid, P63/mmc): optical gap 10.9 eV (electronic excitation threshold at zero pressure).", "Measured on H2 (solid, P63/mmc): optical gap 11.1 eV (solid hydrogen, absorption edge, approximate)."], "structure": {"cell": {"a": 3.393, "c": 5.283}, "sites": [["H", "4f", "1/3", "2/3", 0.1797]], "relaxed_in": "r²SCAN+rVV10", "before_relaxation": {"source": "a calculated one from the Materials Project", "space_group": "P6_3/mmc", "cell": {"a": 3.84, "c": 5.047}, "sites": [["H", "4f", "1/3", "2/3", 0.1765]]}}, "notes_on_the_results": {"notes": ["The strongest bonds, judged by their lengths, form separate H₂ groups, and the shortest contact between those is H–H at 2.73 Å.", "The formation energy is relative to H₂ molecules.", "Another structure of this formula, one from the Materials Project in space group I4/mmm, lies 2 meV per atom below the crystal, which counts as a tie, and its volume is about 7% smaller.", "No moments survive from a start with parallel spins.", "The band gap is indirect, from a point near k = (0.22, 0.17, 0) to Γ. The least direct gap lies at Γ. Here k is in the reciprocal axes of the conventional cell."]}, "run_times": {"relaxation_and_ground_state": ["r²SCAN+rVV10 single point (4 atoms, 180 k-points, spin-polarised): 4 s on 4 vCPUs (Intel Xeon 6975P-C).", "r²SCAN+rVV10 relaxation, 3 runs (4 atoms): from 3 s (847 k-points, 2 steps) to 4 s (245 k-points, 2 steps) on 4 vCPUs (Intel Xeon 6975P-C), summing to 11 s.", "r²SCAN+rVV10 single point with band energies, 2 runs (4 atoms, 245 k-points): 4 s (bands at 96 k-points) and 4 s (bands at 27 k-points) on 4 vCPUs (Intel Xeon).", "Together these used 92 vCPU-seconds."]}}